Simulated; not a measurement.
{"formula": "HfTi12Sn3", "space_group": "Pmmm", "property": "electric field gradients and quadrupole couplings", "method": {"name": "r²SCAN", "program": "dft", "known_error": "In our tests on 74 crystals, none a known magnet or with a U, 83 quadrupole couplings lay typically 10% from the measured ones, but small ones can be far off, and in four salts with nearly degenerate d orbitals Fe's Mössbauer splittings were mostly 1.6 to 3 times too large."}, "notes": ["The gradients are for atoms at rest. Vzz is the tensor's principal value of largest size. A coupling is the size of eQVzz/h, for the isotope's tabulated quadrupole moment Q (Stone, IAEA, INDC(NDS)-0833, 2021). A site's number counts its element's sites in the structure's order.", "Spin–orbit coupling is left out, which can move the gradients at and beside Hf and Sn. In our tests it moved some heavy elements' by next to nothing, and Bi's in Bi₂Se₃ by over half.", "The gradients are those of the magnetic state, whose order, uneven filling of the orbitals or slight distortion can give a site a gradient or an asymmetry that the structure's symmetry forbids. Where it makes a site's atoms differ, the largest is given. An NQR line leaves out the hyperfine field of that order, which would split it.", "The remaining notes are on the crystal's structure and ground state.", "r²SCAN can give a metal moments that are too large, or that the real one lacks, and can choose the wrong order."], "caution": "Some of these results are doubtful; see the notes after them.", "values": {"sites": {"Hf": {"Vzz_1e21_V_per_m2": -11.4, "asymmetry": 0.1, "isotope": "177Hf", "quadrupole_coupling_size_MHz": 930, "highest_NQR_line_MHz": 199}, "Ti1": {"Vzz_1e21_V_per_m2": -3.13, "asymmetry": 0.38, "Vzz_axis": "along b", "isotope": "49Ti", "quadrupole_coupling_size_MHz": 18.7, "highest_NQR_line_MHz": 3.95}, "Ti2": {"Vzz_1e21_V_per_m2": 1.18, "asymmetry": 0.28, "Vzz_axis": "along a (towards a neighbouring Ti)", "isotope": "49Ti", "quadrupole_coupling_size_MHz": 7.07, "highest_NQR_line_MHz": 1.5}, "Ti3": {"Vzz_1e21_V_per_m2": -2.07, "asymmetry": 0.57, "Vzz_axis": "at 84° to its shortest bond (to Ti)", "isotope": "49Ti", "quadrupole_coupling_size_MHz": 12.4, "highest_NQR_line_MHz": 2.56}, "Ti4": {"Vzz_1e21_V_per_m2": 1.57, "asymmetry": 0.08, "Vzz_axis": "towards a neighbouring Ti", "isotope": "49Ti", "quadrupole_coupling_size_MHz": 9.37, "highest_NQR_line_MHz": 2.01}, "Ti5": {"Vzz_1e21_V_per_m2": -1.34, "asymmetry": 0.17, "Vzz_axis": "at 77° to its shortest bond (to Ti)", "isotope": "49Ti", "quadrupole_coupling_size_MHz": 7.97, "highest_NQR_line_MHz": 1.7}, "Sn1": {"Vzz_1e21_V_per_m2": -1.76, "asymmetry": 0.76}, "Sn2": {"Vzz_1e21_V_per_m2": -0.67, "asymmetry": 0.57}}}, "structure": {"cell": {"a": 5.258, "b": 5.297, "c": 10.517}, "sites": [["Hf", "1a", 0, 0, 0], ["Ti", "2k", 0.249, 0.5, 0], ["Ti", "2l", 0.2528, 0.5, 0.5], ["Ti", "2s", 0.5, 0, 0.1313], ["Ti", "2s", 0.5, 0, 0.3788], ["Ti", "4u", 0, 0.252, 0.2473], ["Sn", "1c", 0, 0, 0.5], ["Sn", "2t", 0.5, 0.5, 0.2524]], "relaxed_in": "r²SCAN", "starting_structure": "a calculated one from the Alexandria database"}, "ground_state": {"method": "r²SCAN", "program": "dft", "energy_above_hull_meV_per_atom": 49, "magnetic_order": "antiferromagnetic", "kind_of_order_is_decided_in_this_method": false}, "notes_on_the_results": {"notes": ["At Hf, Sn1 and Sn2, a coarser mesh of k-points may change the gradient by up to a quarter, or by 0.04 × 10²¹ V/m² where it is small.", "The remaining notes are on the crystal's structure and ground state.", "The magnetic order is undecided, since the lowest states are too close to rank with confidence.", "In its magnetic order, a distortion shifts atoms by up to 0.02 Å, which is averaged out in the structure that is given."]}, "run_times": {"this_property": ["r²SCAN single point with electric field gradients, 2 runs (32 atoms, spin-polarised): 2.2 min (90 k-points) and 3.9 min (192 k-points) on 16 vCPUs (Intel Xeon)."]}}